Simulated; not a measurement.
{"formula": "PdSe2", "space_group": "Pbca", "property": "dilute substitutional solute", "of": {"solute": "Sb"}, "method": {"name": "r²SCAN+rVV10 supercell, relaxed in a fixed cell and corrected for its strain", "program": "dft", "known_error": "In pure non-magnetic metals, plain r²SCAN missed 22 measured heats of solution by 0.13 eV on average and up to 0.5, 32 changes of volume by 0.6 Å³ and up to 3.8, with transition metals' the worst, and 18 bindings with a vacancy by 0.07 eV and up to 0.2, and all three heats at saturation were 0.3 to 0.7 eV too high; no compound was checked."}, "notes": ["One atom of Sb took the place of one of Se or Pd in a supercell of 48 atoms that repeats every 11.3 Å, and the atoms were relaxed in the fixed cell. Each of two unlike sites was calculated.", "No site between the atoms was calculated. Each relaxation kept its starting symmetry, so a lower form with less would have been missed. Zero-point motion and the entropy of vibrations are left out.", "The remaining notes are on the crystal's structure and ground state.", "A real form can lie above another if it is made at high pressure or temperature. DFT can also misrank two forms, as r²SCAN puts rutile above anatase, and hcp Co above bcc."], "caution": "Some of these results are doubtful; see the notes after them.", "values": {"replaces": "Se", "heat_of_solution_from_its_element_eV": -0.07, "chemical_potential_of_the_replaced_atom_for_that_heat_from_its_element_eV": -0.19, "heat_of_solution_at_saturation_eV": 0.53, "change_of_volume_Å3_per_solute_atom": 2.0}, "structure": {"cell": {"a": 5.772, "b": 5.899, "c": 7.706}, "sites": [["Pd", "4a", 0, 0, 0], ["Se", "8c", 0.1116, 0.1186, 0.4063]], "relaxed_in": "r²SCAN+rVV10", "starting_structure": "a measured one from the Crystallography Open Database"}, "ground_state": {"method": "r²SCAN+rVV10", "program": "dft", "energy_above_hull_meV_per_atom": 9, "magnetic_order": "none"}, "notes_on_the_results": {"notes": ["Its heat of solution on Se is −0.07 eV, counted from rhombohedral Sb (space group R-3m), so dissolving it gives off heat. That is for the growth of the host that favours the solute most, with a chemical potential, counted from the element at 0 K, of −0.19 eV for Se, in equilibrium with solid PdSe from the Materials Project. It would be 0.93 eV on Pd, in the growth that favours each. At saturation the heat on Se is 0.53 eV, with chemical potentials, counted from the elements at 0 K, of −0.54 eV for Sb and −0.12 eV for Se, in equilibrium with solid PdSbSe from the Materials Project. The higher that is, the less dissolves.", "Relaxing moves the nearest atoms: 1 Se by 0.05 Å outwards; 2 Pd by 0.05 Å outwards on average. By the cell's stress and the host's bulk modulus, each atom of Sb would swell the crystal by 2.0 Å³, or 9% of a mean atom's volume. No moment was put on the solute.", "Only the neutral solute was calculated. The host's bands only touch or overlap slightly, so the real crystal may have a gap, and a charged solute may then cost less.", "The remaining notes are on the crystal's structure and ground state.", "The crystal lies 9 meV per atom above another structure of this formula, one built by analogy with a form of PtSe₂, in space group P-3m1.", "The ground state's bands, in r²SCAN+rVV10, touch or overlap only slightly, and that functional can close a real gap."]}, "run_times": {"this_property": ["Choice of a supercell: 2 s on 16 vCPUs (Intel Xeon).", "r²SCAN+rVV10 single point, 8 runs: from 14 s (12 atoms, 500 k-points) to 4.7 min (48 atoms, 5×5×5 k-mesh) on 16 vCPUs (AMD EPYC), summing to 14 min.", "r²SCAN+rVV10 relaxation in a fixed cell, 4 runs (48 atoms, 16 k-points): from 37 s (5 steps) to 81 s (6 steps) on 16 vCPUs (AMD EPYC), summing to 3.8 min.", "Together these used 4.8 vCPU-hours.", "Its runs, timed or not, include those on the perfect crystal, but not any shared ones behind its elements' energies and its competing phases."]}}